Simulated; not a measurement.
{"formula": "FeGeF6", "space_group": "P-1", "property": "altermagnetism and spin splitting", "method": {"name": "r²SCAN+U (U = 2.5 eV on Fe)", "program": "dft", "known_error": "Its classing of a given order agreed with a second analysis for all 137 antiferromagnets in our tests, so it is as sure as the calculated order and structure."}, "notes": ["The remaining notes are on the crystal's structure and ground state.", "In our tests on five chlorides and bromides, the gap in r²SCAN with a U was up to 1.5 eV too narrow. We have tested no fluoride, whose gap may be several eV too narrow.", "r²SCAN+U can choose the wrong magnetic order, or give one to a crystal that really has none."], "structure": {"cell": {"a": 4.952, "b": 4.975, "c": 5.347, "alpha": 62.94, "beta": 62.58, "gamma": 61.02}, "sites": [["Fe", "1a", 0, 0, 0], ["Ge", "1h", 0.5, 0.5, 0.5], ["F", "2i", 0.1418, 0.391, 0.7349], ["F", "2i", 0.267, 0.852, 0.276], ["F", "2i", 0.4024, 0.7268, 0.731]], "relaxed_in": "r²SCAN+U (U = 2.5 eV on Fe)", "starting_structure": "a calculated one from the Alexandria database"}, "values": {"is_altermagnet": false, "largest_spin_moment_within_a_sphere_μB": 3.5}, "ground_state": {"method": "r²SCAN+U", "program": "dft", "energy_above_hull_meV_per_atom": 0, "magnetic_order": "antiferromagnetic"}, "notes_on_the_results": {"notes": ["In the calculated order, spins are opposed in all of the Fe–Fe pairs at 4.95 Å and in all at 4.98 Å. The real crystal's pattern can be another.", "It isn't an altermagnet, since a translation takes one spin's atoms to the other's, which makes the two spins' bands the same at every k-point. None of the orders that were searched is one."]}}